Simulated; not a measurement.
{"property": "adsorption energy", "adsorbate": "B2H6", "adsorbate_name": "diborane", "adsorbate_formula": "H6B2", "surface": "bare Cu(111)", "series": ["Adsorption of B2H6 on the close-packed faces of bare metals, changing the metal", "Adsorption of B2H6 on the metals, nitrides and oxides that meet in selective deposition, changing the surface"], "definition": "The energy of the slab with one adsorbate, less those of the relaxed clean slab and the free adsorbate, so that a negative one means binding. It has no zero-point, thermal or spin–orbit term.", "method": "Plane-wave PAW DFT, with a dipole correction and Gaussian smearing of 0.2 eV, extrapolated to none. r²SCAN+rVV10 relaxed the slabs at a cutoff of 570 eV with a shifted 2×2 mesh, and their energies are single points with a shifted 4×4 mesh. rev-vdW-DF2, vdW-DF2 and RPBE each relaxed the lowest structure and its references again, with no search of its own (so a looser form may be lower in it) and with the slab scaled to its own lattice, at 510 eV (570 for vdW-DF2). The free adsorbate is in a box, at Γ with 0.01 eV of smearing. The DFT code's cutoffs are the middle of a smooth edge, and its single points have its search for lower electronic states. The slab's runs have no spin.", "slab": "The slab was cut from the bulk crystal, with 4 atomic layers. The lowest 2 are held at the bulk's places. Its cell has 64 Cu, and one adsorbate on one side, which is 1.14 per nm².", "search": "The learned potential PET-MAD with D3 and another learned potential proposed poses from 240 starts and 48 further moves. DFT took a few steps in 7 trials, and went on to relax 4. The search was for the whole molecule, and didn't look for its reactions, whose products may lie much lower. Starts were put in contact, so a barrier may lie between the gas and a structure here.", "known_errors": "Against 16 measured energies of NH₃ and small organic molecules on Cu, Ag, Au and Pt, r²SCAN+rVV10 failed our check. It missed them by 0.22 eV on average (31% of their mean), always binding too strongly, and changes between like cases by 0.22 eV (42%). The other methods' errors in the energies were 11% in rev-vdW-DF2, 34% in vdW-DF2 and 55% in RPBE (4 cases). None of those adsorbates had B. Against the RPA on its own structures, on Cu, Ru, Mo and TiN, r²SCAN+rVV10 bound molecules more strongly by 0.42 eV on average (44%, in 38 cases), and atoms and radicals by 0.45 eV (12%, in 17). rev-vdW-DF2 did so by 21% and 13%. In 70 random cases, two searches that were at least as thorough as this one differed by over 0.05 eV in five (by up to 1.2 eV, or about 50%), and in a sixth only one of them found a minimum with the molecule whole. So a lower structure is missed in a few per cent or more. In 25 cases, 1.3 to 2 times the area moved the energy by 0.02 eV on average (1%), and 0.19 at most. On ten metallic faces two more held layers moved CO's and O's energies by 0.06 eV on average (2%), and by 0.13 at most.", "adsorption_energy_eV": {"r²SCAN+rVV10": -0.29, "rev-vdW-DF2": -0.21, "vdW-DF2": -0.2, "RPBE": -0.01}, "agreement": "The 4 functionals agree on the sign. They span 0.28 eV, or 97% of r²SCAN+rVV10's value.", "in_r²SCAN+rVV10": {"geometry": {"about": "A bond here is a distance within 0.4 Å of the sum of two covalent radii, or 0.3 Å with H.", "binding": "1 of its H is bonded to 1 Cu of the surface.", "bonds_to_the_surface": {"adsorbate H (which had bonds to 1 B) to surface Cu": {"ang": [1.87], "bond_index_ICOBI": [0.04]}}, "height_of_its_lowest_B_over_the_outermost_Cu_ang": 2.69, "its_most_changed_bonds_free_and_adsorbed_ang": {"B–H": [[1.188, 1.221], [1.313, 1.327], [1.313, 1.325], [1.313, 1.309]]}, "largest_move_in_the_slab_but_for_H_ang": {"Cu": 0.08}, "shortest_distance_to_its_periodic_images_ang": 6.92}, "parts_of_the_energy_eV": {"straining_the_slab": 0.02, "straining_the_adsorbate": 0.03, "joining_the_two_in_those_shapes": -0.34}, "rVV10's_term_within_the_whole_eV": -0.22, "bader_charges_e": {"net_on_the_adsorbate's_atoms": -0.02, "at_its_closest_bonds_before_and_after": {"adsorbate H (which had bonds to 1 B)": [-0.61, -0.6], "surface Cu": [-0.03, 0.06]}}, "dipole_of_the_free_adsorbate_debye": 0.0, "work_function_clean_and_covered_eV": [4.93, 4.49], "d_band_centre_of_the_clean_site_from_the_fermi_level_eV": {"Cu": -2.61}, "other_relaxed_structures": [{"binding": "Its H is near enough to the surface's Cu for a long or partial bond.", "closest_bonds": ["adsorbate H (which had bonds to 1 B) to surface Cu, 2.06 Å"], "energy_from_the_same_zero_eV": -0.27}, {"binding": "2 of its H are each bonded to 1 Cu of the surface; 1 of its B is bonded to 2 Cu of the surface.", "closest_bonds": ["adsorbate H (which had bonds to 1 B) to surface Cu, 1.84 Å", "adsorbate H (which had bonds to 1 B) to surface Cu, 1.85 Å"], "energy_from_the_same_zero_eV": -0.26}], "structure": {"about": "In Å, from the slab's nearest atom, with z along the outward normal.", "cell_ang": [[10.07, 0.0, 0.0], [-5.035, 8.721, 0.0], [0.0, 0.0, 27.0]], "adsorbate": ["B 0.58 0.37 2.61", "H 1.66 -0.08 2.81", "H -0.07 0.45 3.76", "H -0.20 -0.19 1.85", "B -0.06 1.74 3.50", "H -1.16 2.10 3.22", "H 0.65 1.66 2.38", "H 0.61 2.28 4.30"], "nearest_atoms_of_the_slab": ["Cu 0.00 0.00 0.00", "Cu 1.26 2.20 -0.10", "Cu -1.27 -2.19 -0.09", "Cu 2.53 0.00 -0.08", "Cu -2.53 0.00 -0.09", "Cu 1.27 -2.19 -0.09", "Cu -1.27 2.20 -0.09", "Cu 0.00 4.37 -0.08", "Cu 3.78 2.18 -0.08", "Cu 2.52 4.36 -0.08"]}}, "as_the_other_functionals_relaxed_it": {"rev-vdW-DF2": {"lattice_longer_by_percent": 1.3, "binding": "Its H is near enough to the surface's Cu for a long or partial bond.", "distance_from_its_H_to_Cu_ang": 2.05}, "vdW-DF2": {"lattice_longer_by_percent": 5.4, "binding": "No atom of it is within bonding distance of the surface, and it has no ordinary hydrogen bond.", "distance_from_its_H_to_Cu_ang": 2.92}, "RPBE": {"lattice_longer_by_percent": 3.2, "binding": "No atom of it is within bonding distance of the surface, and it has no ordinary hydrogen bond.", "distance_from_its_H_to_Cu_ang": 4.37}}, "orbital_levels_from_the_vacuum_eV": {"about": "An empty level within 1.2 eV of the vacuum is left out.", "r²SCAN+rVV10": {"free_adsorbate": {"highest_filled": -8.14, "lowest_empty": -1.6}}}, "runs_below": "They are those on the slab with its adsorbate, and any that ran out of memory. The references' had like inputs, and are left out with their warnings. The first steps were stopped after six on purpose, which the DFT code can call a failure.", "run_times": ["relaxations with a learned potential, and not DFT (72 atoms): 15 s on one shared H100.", "search for poses with the learned potential PET-MAD-S 1.6.0 and D3 (72 atoms): 665 s on 16 vCPUs (Intel Xeon).", "r²SCAN+rVV10 first steps from several poses in the DFT code, 2 runs (72 atoms): 593 to 786 s each on 8 vCPUs (AMD EPYC).", "r²SCAN+rVV10 relaxation, 3 runs (72 atoms): 87 to 509 s each on 8 vCPUs (AMD EPYC).", "r²SCAN+rVV10 single point, 3 runs (72 atoms): 282 to 579 s each on 16 vCPUs (AMD EPYC).", "rev-vdW-DF2 relaxation (72 atoms): 166 s on 8 vCPUs (AMD EPYC).", "rev-vdW-DF2 single point (72 atoms): 74 s on 16 vCPUs (AMD EPYC).", "vdW-DF2 relaxation (72 atoms): 635 s on 8 vCPUs (AMD EPYC).", "vdW-DF2 single point (72 atoms): 119 s on 16 vCPUs (AMD EPYC).", "RPBE relaxation (72 atoms): 449 s on 8 vCPUs (AMD EPYC).", "RPBE single point (72 atoms): 65 s on 16 vCPUs (AMD EPYC)."]}